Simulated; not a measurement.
{"formula": "Pt9ZnSn2", "space_group": "P4/mmm", "property": "Bader charges", "method": {"name": "r²SCAN, with Bader's analysis of the density", "program": "our DFT code", "known_error": "In our tests on over 100 crystals, our DFT code's and VASP's mean charges of an element differed by 0.01 e in the median, and by about 0.3 e at most, in perchlorates, where our DFT code's match a calculation with all the electrons."}, "notes": ["Sites are numbered by element in the order of the structure's list, and are given only where an element's atoms differ by 0.05 e or more.", "A Bader charge is not an oxidation state: in a salt it's usually smaller, and in an alloy it also counts how the atoms share the space.", "Our own script averages the atoms' charges, and gives any maximum of the density on a bond between two like atoms of a non-metal or metalloid to those atoms.", "Electrons between the atoms, as in an electride, count as an atom's unless the density has a maximum there.", "The values leave out spin–orbit coupling."], "values": {"mean_charges_e": {"Pt": -0.36, "Zn": 0.79, "Sn": 1.24}, "charges_of_unlike_sites_e": {"Pt1": -0.22, "Pt2": -0.38, "Pt3": -0.44, "Pt4": -0.35}, "mean_basin_volumes_Å3": {"Pt": 17.0, "Zn": 9.9, "Sn": 13.4}}, "structure": {"cell": {"a": 3.983, "c": 11.934}, "sites": [["Pt", "1a", 0, 0, 0], ["Pt", "2e", 0, 0.5, 0.5], ["Pt", "2g", 0, 0, 0.331], ["Pt", "4i", 0, 0.5, 0.1584], ["Zn", "1c", 0.5, 0.5, 0], ["Sn", "2h", 0.5, 0.5, 0.326]], "relaxed_in": "r²SCAN", "starting_structure": "a calculated one from the Alexandria database"}, "ground_state": {"method": "r²SCAN", "program": "our DFT code", "energy_above_hull_meV_per_atom": 0, "magnetic_order": "none"}, "notes_on_the_results": {"notes": ["The remaining notes are on the crystal's structure and ground state.", "Spin–orbit coupling takes the ground state's density of states at the Fermi level from 0.58 to 0.44 per eV per atom."]}, "run_times": {"this_property": ["Our DFT code, r²SCAN single point with Bader charges (12 atoms, 486 k-points): 43 s on 4 vCPUs (AMD EPYC)."]}}